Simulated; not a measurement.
{"material": "amorphous SiO₂/largely crystalline HfO₂ with an oxide layer of 75% Ca and 25% In", "family": "dipole layers between amorphous silica and largely crystalline hafnia", "design": {"dopant": "In", "codopant": "Ca", "share": 75}, "added_cations_1e14_per_cm2": {"Ca": 5.44, "In": 1.81}, "method": "Learned potentials made this structure. NEP89 quenched the two films, and PET-MAD relaxed them, and then, with every mass set to 25 u, melted the middle of the stack at 5000 K, held it at 3200 K for 4.5 ps, cooled it to 1400 K in 9 ps and then to 100 K, and relaxed it. r²SCAN at 500 eV (PAW, Γ point, dipole correction) then relaxed it for up to 12 steps, towards 0.12 eV/Å. Atoms tagged 0 stayed where the potentials put them, and those tagged 2 moved as one body. The undoped stacks' and crystalline oxides' values were calculated beforehand in the DFT code, with the same PAW files. A threshold shift is the vacuum step of a blank, which is the same stack with a layer of HfO₂, less this stack's.", "check_against_measurements": "This method missed its check: for six elements, differences between mean shifts were 0.32 V off, where 0.25 was allowed and predicting no change gives 0.44. That supports a large change's direction, and not its size. The other quantities are unchecked. No measured shift was compared for Ca. No measured shift was compared for In.", "limits": "There is no silicon channel, gate metal or fixed charge, and the layer was put at the interface by hand. The potentials have no explicit long-range electrostatics. PET-MAD's energies favour large dipoles more than r²SCAN's do, so it probably exaggerates differences between layers. The slab's free faces can set its gap. The melt's height is fixed by an assumed volume for each oxide, which the added thickness mostly repeats.", "note": "This is one small glass. Its step scatters from glass to glass by 0.6 to 1.2 V, depending on the layer, so only the mean of many is a prediction. A state's shares are as the DFT code divides it among the atoms, and another division would give other shares.", "zero_of_the_shifts": "The blank only adds HfO₂ to HfO₂, which should shift nothing, yet its vacuum step lies 0.26 ± 0.05 V from that of the stack with no layer, for an unknown cause. So the zero of these shifts is unsure by about that much, and those from the blank were mostly more negative than the measured ones.", "threshold_shift_of_all_cells_V": {"mean": -0.703, "standard_error": 0.071, "cells": 127, "mean_from_the_stack_with_no_layer": -0.442}, "r2SCAN": {"vacuum_step_hafnia_less_silica_eV": -0.935, "slab_gap_eV": 3.344, "highest_filled_state_shares": {"O": 0.94, "Si": 0.01, "Hf": 0.03, "In": 0.01, "Ca": 0.01}, "lowest_empty_state_shares": {"O": 0.58, "Si": 0.06, "Hf": 0.06, "In": 0.25, "Ca": 0.05}, "threshold_shift_V": -0.926, "largest_force_left_eV_per_angstrom": 0.101, "dopants": {"Ca": {"effective_coordination_number": 5.16, "oxygen_bond_angstrom": 2.353, "share_of_its_oxygens_on_Si": 0.46, "share_of_its_oxygens_on_Hf": 0.75}, "In": {"effective_coordination_number": 4.47, "oxygen_bond_angstrom": 2.115, "share_of_its_oxygens_on_Si": 0.56, "share_of_its_oxygens_on_Hf": 0.44}}, "Si_O_Si_bridges": 40, "oxygens_on_one_Si": 16, "O_O_bonds": 0}, "structure_from_the_learned_potentials": {"cell_angstrom": [10.5, 10.5, 28.0], "elements": "O O O O Si O Si O O O O O Si O O Si Si Si O Si Si O O O Si O Si O O Si O O O Si O O O O O Si Si O O Si O O O O O Si Si O O O O O O Si Si O Si O O O Si Si O O Si O O Si O Hf Hf O O O O O O O O O O O O Hf O O Hf Hf O O O Hf Hf O O Hf O Hf Hf O Hf Hf Hf Hf O O Hf O Hf O O O O O O O O O O Hf O O O O Hf Hf Hf Hf O O O O Hf O Hf O O Hf O O In Ca O Ca O O Ca O O O Ca Ca O O O In Ca", "tags": "01001111001000010100011011110001001000001110110010001011111100011010110121211222221112211222122211121112112111222212111121112122211212222221211111111111111111111", "positions_angstrom": [[7.958, 3.794, 7.458], [6.187, 8.38, 9.783], [5.118, 6.359, 5.158], [9.864, 5.05, 5.907], [2.862, 9.752, 9.354], [0.749, 2.841, 9.605], [3.182, 4.634, 10.823], [5.664, 10.242, 11.413], [9.252, 0.925, 7.609], [0.346, 1.408, 5.476], [4.724, 4.597, 11.258], [6.62, 9.999, 7.472], [1.799, 3.466, 8.42], [5.679, 4.941, 7.246], [5.818, 0.955, 5.299], [8.702, 7.503, 12.001], [1.825, 1.175, 6.154], [5.998, 8.627, 11.385], [1.164, 7.209, 6.364], [4.845, 2.131, 5.849], [5.746, 4.946, 5.614], [6.498, 3.863, 9.489], [5.866, 2.184, 11.231], [1.703, 10.051, 6.159], [0.852, 1.368, 10.299], [2.952, 8.394, 14.717], [7.553, 4.984, 13.418], [7.227, 4.372, 11.953], [5.318, 7.782, 7.487], [0.31, 5.913, 6.938], [3.46, 8.271, 5.813], [2.375, 4.105, 12.174], [8.858, 8.914, 8.638], [5.643, 9.071, 8.421], [2.775, 9.073, 10.855], [2.117, 8.838, 8.238], [7.311, 4.863, 5.149], [4.976, 3.59, 5.097], [1.847, 2.175, 7.442], [2.095, 8.552, 6.639], [9.538, 7.546, 9.208], [10.038, 8.436, 12.332], [7.516, 0.579, 9.694], [9.296, 1.217, 5.98], [8.433, 6.367, 13.107], [3.06, 3.826, 9.391], [4.357, 10.012, 8.738], [9.771, 6.56, 7.964], [8.689, 6.934, 10.473], [6.4, 3.652, 7.93], [5.002, 7.804, 5.887], [8.697, 2.614, 5.403], [0.463, 7.78, 9.887], [8.28, 0.032, 5.43], [10.058, 0.373, 10.001], [7.927, 0.928, 12.279], [2.637, 6.124, 10.576], [8.854, 0.05, 8.915], [6.814, 0.889, 11.155], [3.288, 5.388, 14.507], [6.719, 10.214, 5.834], [3.318, 1.574, 5.576], [5.481, 2.404, 7.359], [0.876, 1.249, 11.943], [2.836, 9.663, 15.717], [8.514, 4.124, 5.961], [2.175, 0.684, 9.638], [6.064, 8.851, 5.21], [6.076, 3.765, 11.028], [4.886, 7.882, 12.218], [1.253, 4.799, 7.671], [2.048, 5.004, 13.52], [6.489, 2.452, 21.079], [8.334, 9.776, 18.797], [7.953, 2.45, 22.472], [6.515, 9.305, 18.064], [9.865, 6.033, 16.449], [1.235, 5.953, 21.082], [1.236, 9.457, 21.079], [1.238, 2.456, 21.089], [9.211, 9.466, 20.881], [4.0, 7.706, 22.838], [8.388, 7.715, 18.6], [1.482, 9.384, 16.593], [4.64, 5.768, 17.145], [6.806, 4.198, 22.901], [3.963, 9.467, 20.882], [8.921, 1.259, 16.396], [4.155, 9.902, 16.681], [3.998, 4.204, 22.848], [5.376, 7.701, 21.372], [7.958, 5.949, 22.47], [7.116, 0.976, 15.689], [1.561, 7.705, 22.891], [9.214, 2.453, 20.89], [5.37, 0.703, 21.371], [5.159, 1.026, 15.338], [2.946, 3.953, 18.847], [6.664, 7.472, 15.967], [0.12, 0.706, 21.374], [7.828, 5.363, 18.298], [6.636, 6.999, 17.827], [4.542, 9.512, 18.665], [6.811, 7.7, 22.897], [3.314, 6.013, 18.649], [1.599, 7.531, 11.396], [7.958, 9.454, 22.468], [4.34, 2.506, 18.74], [0.046, 0.474, 19.251], [5.315, 0.784, 19.321], [2.708, 5.953, 22.468], [6.485, 9.452, 21.082], [2.706, 2.454, 22.476], [9.246, 4.204, 22.845], [10.034, 4.163, 19.152], [1.554, 0.702, 22.9], [9.79, 0.586, 14.551], [4.617, 2.52, 16.794], [2.914, 8.204, 18.668], [5.861, 3.756, 19.177], [9.245, 0.702, 22.846], [0.249, 7.894, 19.283], [2.752, 0.587, 18.697], [9.831, 6.189, 18.511], [6.803, 0.703, 22.897], [2.884, 0.507, 14.786], [3.996, 0.706, 22.844], [1.557, 4.206, 22.903], [0.123, 7.705, 21.369], [7.964, 3.381, 18.834], [1.378, 9.546, 18.624], [0.122, 4.202, 21.377], [1.52, 6.043, 17.84], [9.213, 5.955, 20.885], [9.25, 7.706, 22.838], [3.965, 5.95, 20.885], [2.707, 9.457, 22.466], [3.963, 2.458, 20.89], [5.37, 4.199, 21.376], [0.191, 2.467, 16.37], [6.487, 5.948, 21.086], [9.772, 4.215, 15.706], [5.206, 7.518, 19.238], [8.117, 1.354, 18.435], [4.819, 4.215, 15.45], [4.97, 7.274, 14.441], [0.97, 4.203, 14.443], [1.191, 1.882, 14.314], [4.861, 2.54, 14.176], [6.226, 5.285, 14.272], [1.436, 6.982, 15.77], [9.133, 9.856, 17.011], [5.469, 9.841, 14.294], [1.384, 6.438, 13.101], [1.098, 2.488, 18.555], [7.52, 9.283, 15.128], [8.33, 3.295, 16.853], [7.46, 8.545, 12.143], [8.593, 4.021, 14.178], [9.704, 0.07, 12.556], [3.835, 9.954, 12.834]]}, "structure_after_r2SCAN": {"cell_angstrom": [10.5, 10.5, 28.0], "elements": "O O O O Si O Si O O O O O Si O O Si Si Si O Si Si O O O Si O Si O O Si O O O Si O O O O O Si Si O O Si O O O O O Si Si O O O O O O Si Si O Si O O O Si Si O O Si O O Si O Hf Hf O O O O O O O O O O O O Hf O O Hf Hf O O O Hf Hf O O Hf O Hf Hf O Hf Hf Hf Hf O O Hf O Hf O O O O O O O O O O Hf O O O O Hf Hf Hf Hf O O O O Hf O Hf O O Hf O O In Ca O Ca O O Ca O O O Ca Ca O O O In Ca", "tags": "01001111001000010100011011110001001000001110110010001011111100011010110121211222221112211222122211121112112111222212111121112122211212222221211111111111111111111", "positions_angstrom": [[7.958, 3.794, 7.458], [6.25, 8.379, 9.746], [5.118, 6.359, 5.158], [9.864, 5.05, 5.907], [2.866, 9.765, 9.339], [0.751, 2.858, 9.589], [3.277, 4.672, 10.741], [5.753, 10.238, 11.36], [9.252, 0.925, 7.609], [0.346, 1.408, 5.476], [4.815, 4.649, 11.189], [6.62, 9.999, 7.472], [1.799, 3.466, 8.42], [5.679, 4.941, 7.246], [5.818, 0.955, 5.299], [8.807, 7.51, 11.957], [1.825, 1.175, 6.154], [6.1, 8.628, 11.348], [1.164, 7.209, 6.364], [4.845, 2.131, 5.849], [5.746, 4.946, 5.614], [6.542, 3.84, 9.476], [5.917, 2.192, 11.225], [1.703, 10.051, 6.159], [0.886, 1.381, 10.26], [3.196, 8.468, 14.573], [7.727, 4.976, 13.338], [7.35, 4.364, 11.885], [5.318, 7.782, 7.487], [0.31, 5.913, 6.938], [3.46, 8.271, 5.813], [2.483, 4.134, 12.084], [8.858, 8.914, 8.638], [5.643, 9.071, 8.421], [2.806, 9.108, 10.842], [2.117, 8.838, 8.238], [7.311, 4.863, 5.149], [4.976, 3.59, 5.097], [1.847, 2.175, 7.442], [2.095, 8.552, 6.639], [9.566, 7.554, 9.196], [10.142, 8.437, 12.269], [7.554, 0.604, 9.674], [9.296, 1.217, 5.98], [8.597, 6.357, 13.043], [3.094, 3.821, 9.344], [4.357, 10.012, 8.738], [9.771, 6.56, 7.964], [8.734, 6.916, 10.444], [6.4, 3.652, 7.93], [5.002, 7.804, 5.887], [8.697, 2.614, 5.403], [0.506, 7.772, 9.847], [8.28, 0.032, 5.43], [10.096, 0.369, 9.983], [8.01, 0.946, 12.25], [2.71, 6.153, 10.481], [8.874, 0.047, 8.913], [6.878, 0.909, 11.146], [3.466, 5.412, 14.399], [6.719, 10.214, 5.834], [3.318, 1.574, 5.576], [5.481, 2.404, 7.359], [0.964, 1.268, 11.883], [3.115, 9.727, 15.593], [8.514, 4.124, 5.961], [2.187, 0.703, 9.566], [6.064, 8.851, 5.21], [6.147, 3.77, 11.02], [4.988, 7.871, 12.163], [1.253, 4.799, 7.671], [2.215, 5.036, 13.436], [6.89, 2.512, 20.888], [8.673, 9.785, 18.654], [8.355, 2.509, 22.28], [6.87, 9.33, 17.855], [10.155, 6.064, 16.305], [1.637, 6.012, 20.891], [1.637, 9.516, 20.887], [1.64, 2.515, 20.897], [9.613, 9.525, 20.69], [4.401, 7.766, 22.646], [8.714, 7.729, 18.475], [1.776, 9.443, 16.472], [4.925, 5.823, 16.957], [7.207, 4.257, 22.71], [4.364, 9.526, 20.691], [9.199, 1.283, 16.281], [4.462, 9.933, 16.511], [4.399, 4.264, 22.657], [5.777, 7.76, 21.181], [8.36, 6.009, 22.279], [7.374, 1.024, 15.594], [1.962, 7.765, 22.7], [9.615, 2.513, 20.698], [5.771, 0.762, 21.18], [5.445, 1.088, 15.148], [3.302, 4.016, 18.696], [6.995, 7.463, 15.822], [0.521, 0.765, 21.182], [8.195, 5.369, 18.161], [6.995, 6.99, 17.675], [4.922, 9.564, 18.481], [7.212, 7.76, 22.706], [3.646, 6.07, 18.482], [1.67, 7.539, 11.342], [8.36, 9.514, 22.276], [4.683, 2.553, 18.572], [0.43, 0.545, 19.072], [5.698, 0.839, 19.129], [3.109, 6.012, 22.276], [6.887, 9.511, 20.891], [3.108, 2.513, 22.285], [9.647, 4.264, 22.654], [10.42, 4.203, 18.964], [1.956, 0.762, 22.709], [10.01, 0.588, 14.444], [4.828, 2.538, 16.611], [3.286, 8.251, 18.51], [6.208, 3.802, 18.996], [9.646, 0.761, 22.655], [0.598, 7.963, 19.099], [3.132, 0.654, 18.526], [10.186, 6.228, 18.37], [7.204, 0.762, 22.706], [3.13, 0.572, 14.667], [4.398, 0.765, 22.653], [1.959, 4.266, 22.711], [0.524, 7.765, 21.178], [8.323, 3.395, 18.734], [1.757, 9.607, 18.499], [0.523, 4.262, 21.186], [1.852, 6.102, 17.677], [9.614, 6.015, 20.694], [9.652, 7.766, 22.647], [4.367, 6.01, 20.694], [3.108, 9.517, 22.275], [4.364, 2.517, 20.699], [5.772, 4.258, 21.185], [0.451, 2.494, 16.222], [6.888, 6.008, 20.894], [9.987, 4.25, 15.593], [5.583, 7.561, 19.061], [8.462, 1.368, 18.333], [5.011, 4.242, 15.31], [5.21, 7.309, 14.398], [1.158, 4.207, 14.336], [1.396, 1.903, 14.174], [5.124, 2.598, 13.993], [6.411, 5.321, 14.178], [1.67, 7.055, 15.622], [9.442, 9.875, 16.866], [5.724, 9.879, 14.152], [1.539, 6.476, 13.055], [1.465, 2.54, 18.343], [7.765, 9.326, 15.074], [8.601, 3.299, 16.743], [7.568, 8.551, 12.088], [8.782, 4.019, 14.082], [9.792, 0.082, 12.479], [3.974, 9.933, 12.78]]}, "run_times": ["melt and quench of 2 cells with the learned potential PET-MAD, 64 runs (161 atoms): 2,178 to 7,550 s each on 4 vCPUs (AMD EPYC, Intel Xeon).", "r²SCAN relaxation, 127 runs (161 atoms): 115 to 838 s each on 16 vCPUs (AMD EPYC, Intel Xeon).", "HSE06 single point, 4 runs (161 atoms): 594 to 730 s each on 16 vCPUs (AMD EPYC)."]}